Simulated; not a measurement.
{"material": "amorphous SiO₂/largely crystalline HfO₂ with an oxide layer of 75% Ti and 25% Ga", "family": "dipole layers between amorphous silica and largely crystalline hafnia", "design": {"dopant": "Ga", "codopant": "Ti", "share": 75}, "added_cations_1e14_per_cm2": {"Ga": 1.81, "Ti": 5.44}, "method": "Learned potentials made this structure. NEP89 quenched the two films, and PET-MAD relaxed them, and then, with every mass set to 25 u, melted the middle of the stack at 5000 K, held it at 3200 K for 4.5 ps, cooled it to 1400 K in 9 ps and then to 100 K, and relaxed it. r²SCAN at 500 eV (PAW, Γ point, dipole correction) then relaxed it for up to 12 steps, towards 0.12 eV/Å. Atoms tagged 0 stayed where the potentials put them, and those tagged 2 moved as one body. The undoped stacks' and crystalline oxides' values were calculated beforehand in the DFT code, with the same PAW files. A threshold shift is the vacuum step of a blank, which is the same stack with a layer of HfO₂, less this stack's.", "check_against_measurements": "This method missed its check: for six elements, differences between mean shifts were 0.32 V off, where 0.25 was allowed and predicting no change gives 0.44. That supports a large change's direction, and not its size. The other quantities are unchecked. No measured shift was compared for Ga. Measured with Ti alone, in other stacks: about +0.25 V for 1 nm of its oxide (Maeng et al., Applied Physics Letters 96, 082905, 2010).", "limits": "There is no silicon channel, gate metal or fixed charge, and the layer was put at the interface by hand. The potentials have no explicit long-range electrostatics. PET-MAD's energies favour large dipoles more than r²SCAN's do, so it probably exaggerates differences between layers. The slab's free faces can set its gap. The melt's height is fixed by an assumed volume for each oxide, which the added thickness mostly repeats.", "note": "This is one small glass. Its step scatters from glass to glass by 0.6 to 1.2 V, depending on the layer, so only the mean of many is a prediction. A state's shares are as the DFT code divides it among the atoms, and another division would give other shares.", "zero_of_the_shifts": "The blank only adds HfO₂ to HfO₂, which should shift nothing, yet its vacuum step lies 0.26 ± 0.05 V from that of the stack with no layer, for an unknown cause. So the zero of these shifts is unsure by about that much, and those from the blank were mostly more negative than the measured ones.", "threshold_shift_of_all_cells_V": {"mean": 0.003, "standard_error": 0.065, "cells": 126, "mean_from_the_stack_with_no_layer": 0.259}, "r2SCAN": {"vacuum_step_hafnia_less_silica_eV": -2.362, "slab_gap_eV": 2.428, "highest_filled_state_shares": {"O": 0.93, "Si": 0.02, "Hf": 0.03, "Ti": 0.01, "Ga": 0.01}, "lowest_empty_state_shares": {"O": 0.21, "Si": 0.0, "Hf": 0.05, "Ti": 0.75, "Ga": 0.0}, "threshold_shift_V": 1.628, "largest_force_left_eV_per_angstrom": 0.338, "dopants": {"Ga": {"effective_coordination_number": 3.87, "oxygen_bond_angstrom": 1.828, "share_of_its_oxygens_on_Si": 0.62, "share_of_its_oxygens_on_Hf": 0.38}, "Ti": {"effective_coordination_number": 4.33, "oxygen_bond_angstrom": 1.874, "share_of_its_oxygens_on_Si": 0.24, "share_of_its_oxygens_on_Hf": 0.68}}, "Si_O_Si_bridges": 41, "oxygens_on_one_Si": 14, "O_O_bonds": 0}, "structure_from_the_learned_potentials": {"cell_angstrom": [10.5, 10.5, 29.0], "elements": "O O Si O O O O O O O Si O O O Si Si O O Si Si O O Si Si O O Si O Si Si O Si Si Si Si Si O Si Si O Si O Si O O O O O Si O O O O O O Si O O O O O O O Si O O Si O O O O O O Hf Hf Hf O O O Hf O O O O O Hf O O O Hf Hf Hf O O O Hf O O O O O Hf O O O O O O O Hf O O O O Hf O Hf O O Hf Hf O O O Hf O O O O O Hf O Hf Hf Hf Hf O Hf O O O Hf O Hf Ti Ga O O O O Ti O O O O O Ti O O O Ti Ti O Ga O O Ti", "tags": "10100010110100101111011010000011100011111111101011110000100000100001011122112221211122111112122221211212212122121111121221112222222111121112222111111111111111111111111", "positions_angstrom": [[8.219, 8.861, 10.053], [10.096, 2.97, 6.175], [0.211, 9.794, 11.325], [10.276, 7.886, 8.298], [8.275, 9.634, 7.655], [0.673, 5.413, 7.417], [8.302, 6.4, 10.54], [6.567, 9.819, 5.51], [1.138, 6.274, 9.851], [1.415, 9.944, 12.397], [7.968, 6.648, 6.524], [9.533, 0.272, 11.86], [10.433, 0.871, 7.72], [6.603, 4.826, 8.516], [4.606, 7.426, 10.94], [10.237, 1.318, 6.165], [5.766, 5.748, 14.612], [8.053, 2.363, 12.653], [8.173, 1.122, 11.54], [3.011, 3.466, 12.375], [8.426, 7.992, 5.668], [4.099, 0.271, 10.286], [4.684, 4.54, 14.716], [3.906, 7.888, 8.074], [2.089, 4.358, 11.401], [9.047, 0.356, 5.541], [1.273, 0.52, 8.551], [5.052, 3.951, 6.695], [8.095, 9.594, 6.042], [8.754, 8.41, 8.607], [3.949, 4.436, 13.286], [1.848, 5.936, 11.259], [3.561, 1.727, 9.96], [2.573, 0.771, 6.011], [4.541, 2.48, 7.146], [5.128, 10.182, 6.175], [3.248, 6.698, 11.405], [1.329, 9.747, 14.032], [8.544, 7.835, 11.289], [4.622, 0.543, 13.324], [7.004, 5.493, 9.996], [5.081, 8.493, 12.02], [1.074, 2.309, 14.584], [3.821, 2.582, 11.317], [1.366, 3.14, 15.964], [2.347, 10.496, 7.446], [5.441, 3.15, 15.062], [4.578, 6.407, 7.925], [8.954, 3.352, 10.046], [9.93, 3.768, 11.31], [5.724, 6.24, 10.643], [8.562, 1.796, 10.091], [7.896, 7.128, 8.093], [5.435, 1.147, 6.857], [3.135, 2.264, 6.349], [9.962, 4.317, 7.138], [6.864, 0.272, 11.515], [4.354, 2.448, 8.752], [2.32, 7.533, 7.836], [6.473, 6.124, 6.167], [8.878, 5.3, 6.414], [1.109, 0.936, 5.33], [4.251, 8.25, 9.586], [0.96, 6.769, 8.311], [9.624, 3.639, 8.584], [4.681, 8.892, 7.061], [5.628, 5.337, 7.318], [2.002, 1.706, 9.399], [3.78, 10.468, 5.251], [2.733, 9.163, 14.561], [10.214, 3.049, 14.056], [0.728, 10.033, 9.783], [5.787, 5.618, 21.738], [7.042, 2.116, 23.319], [8.725, 3.679, 18.162], [3.254, 0.094, 18.214], [8.51, 5.62, 21.925], [5.787, 2.117, 21.737], [5.75, 0.367, 23.694], [6.015, 9.146, 19.585], [5.748, 7.373, 23.694], [1.784, 0.125, 19.772], [4.608, 8.916, 18.132], [9.522, 5.689, 18.086], [0.495, 3.869, 23.686], [9.626, 7.368, 22.212], [10.049, 2.099, 18.167], [9.878, 7.312, 20.064], [7.192, 0.315, 19.954], [7.242, 6.996, 14.431], [4.511, 10.018, 14.878], [7.044, 9.115, 23.319], [7.206, 7.192, 19.24], [3.262, 2.119, 21.934], [5.79, 9.113, 21.736], [9.624, 3.868, 22.211], [0.496, 0.368, 23.687], [6.324, 0.607, 15.924], [8.512, 9.117, 21.926], [4.657, 3.814, 20.086], [2.024, 5.586, 17.885], [4.374, 7.371, 22.224], [1.928, 3.967, 19.804], [8.191, 7.366, 23.742], [2.936, 3.868, 23.746], [4.69, 7.398, 20.141], [5.748, 3.871, 23.694], [2.557, 2.056, 18.382], [8.189, 3.868, 23.738], [1.786, 9.117, 23.319], [9.906, 3.895, 20.042], [0.494, 7.368, 23.687], [4.67, 0.429, 19.835], [7.342, 9.323, 17.988], [5.981, 5.622, 19.696], [3.624, 4.731, 15.965], [0.925, 2.081, 19.658], [0.538, 5.612, 21.73], [0.96, 0.698, 14.735], [1.788, 5.616, 23.318], [7.043, 5.618, 23.319], [1.89, 7.3, 19.946], [6.213, 8.708, 14.927], [10.115, 8.254, 11.5], [9.625, 0.369, 22.213], [3.259, 9.121, 21.934], [2.935, 0.369, 23.749], [3.26, 5.62, 21.932], [0.534, 2.116, 21.732], [8.191, 0.367, 23.741], [4.376, 0.369, 22.225], [9.928, 0.374, 20.128], [3.312, 7.32, 18.541], [8.796, 0.341, 18.481], [6.076, 2.079, 19.618], [4.376, 3.871, 22.222], [5.12, 2.667, 17.844], [3.439, 3.892, 18.384], [2.056, 8.888, 18.062], [0.536, 9.114, 21.732], [8.508, 2.117, 21.925], [1.788, 2.118, 23.318], [2.934, 7.368, 23.747], [0.589, 5.604, 19.607], [10.496, 6.84, 13.946], [1.794, 4.906, 16.049], [7.193, 4.028, 19.479], [7.57, 4.088, 10.576], [0.801, 6.179, 15.358], [8.215, 7.57, 16.252], [9.098, 3.806, 12.922], [3.662, 0.489, 16.384], [7.5, 1.913, 18.136], [7.801, 7.868, 12.711], [9.9, 8.961, 18.309], [8.896, 0.07, 16.393], [7.467, 9.62, 16.155], [8.867, 5.698, 13.811], [0.964, 6.286, 12.58], [0.135, 8.639, 14.298], [8.758, 7.455, 18.133], [0.804, 8.985, 19.642], [4.627, 5.688, 18.251], [5.125, 10.323, 11.717], [7.704, 3.741, 16.464], [2.178, 2.581, 13.432], [6.371, 2.438, 16.405]]}, "structure_after_r2SCAN": {"cell_angstrom": [10.5, 10.5, 29.0], "elements": "O O Si O O O O O O O Si O O O Si Si O O Si Si O O Si Si O O Si O Si Si O Si Si Si Si Si O Si Si O Si O Si O O O O O Si O O O O O O Si O O O O O O O Si O O Si O O O O O O Hf Hf Hf O O O Hf O O O O O Hf O O O Hf Hf Hf O O O Hf O O O O O Hf O O O O O O O Hf O O O O Hf O Hf O O Hf Hf O O O Hf O O O O O Hf O Hf Hf Hf Hf O Hf O O O Hf O Hf Ti Ga O O O O Ti O O O O O Ti O O O Ti Ti O Ga O O Ti", "tags": "10100010110100101111011010000011100011111111101011110000100000100001011122112221211122111112122221211212212122121111121221112222222111121112222111111111111111111111111", "positions_angstrom": [[8.28, 8.682, 10.114], [10.096, 2.97, 6.175], [0.325, 9.655, 11.243], [10.276, 7.886, 8.298], [8.275, 9.634, 7.655], [0.673, 5.413, 7.417], [8.499, 6.185, 10.399], [6.567, 9.819, 5.51], [1.266, 6.173, 9.806], [1.557, 9.81, 12.281], [7.968, 6.648, 6.524], [9.595, 0.052, 11.805], [10.433, 0.871, 7.72], [6.603, 4.826, 8.516], [4.714, 7.321, 10.936], [10.237, 1.318, 6.165], [6.072, 5.251, 14.698], [8.101, 2.126, 12.558], [8.268, 0.927, 11.415], [3.21, 3.306, 12.34], [8.426, 7.992, 5.668], [4.124, 0.147, 10.054], [5.106, 3.968, 14.537], [3.906, 7.888, 8.074], [2.294, 4.241, 11.407], [9.047, 0.356, 5.541], [1.273, 0.52, 8.551], [5.052, 3.951, 6.695], [8.095, 9.594, 6.042], [8.754, 8.41, 8.607], [4.339, 4.159, 13.137], [1.978, 5.808, 11.199], [3.567, 1.629, 9.877], [2.573, 0.771, 6.011], [4.541, 2.48, 7.146], [5.128, 10.182, 6.175], [3.366, 6.586, 11.427], [1.673, 9.387, 13.86], [8.818, 7.568, 11.202], [4.797, 0.338, 13.144], [7.106, 5.38, 9.978], [5.183, 8.421, 12.029], [1.326, 1.889, 14.526], [3.883, 2.311, 11.305], [1.324, 2.788, 15.923], [2.347, 10.496, 7.446], [5.997, 2.642, 14.682], [4.578, 6.407, 7.925], [9.006, 3.233, 10.025], [10.023, 3.564, 11.281], [5.89, 6.186, 10.704], [8.698, 1.654, 10.013], [7.896, 7.128, 8.093], [5.435, 1.147, 6.857], [3.135, 2.264, 6.349], [9.962, 4.317, 7.138], [6.946, 0.105, 11.279], [4.354, 2.448, 8.752], [2.32, 7.533, 7.836], [6.473, 6.124, 6.167], [8.878, 5.3, 6.414], [1.109, 0.936, 5.33], [4.324, 8.164, 9.608], [0.96, 6.769, 8.311], [9.624, 3.639, 8.584], [4.681, 8.892, 7.061], [5.628, 5.337, 7.318], [1.995, 1.697, 9.408], [3.78, 10.468, 5.251], [3.069, 8.647, 14.154], [10.406, 2.243, 13.852], [0.798, 9.98, 9.723], [6.548, 4.858, 21.294], [7.803, 1.356, 22.875], [9.51, 2.918, 17.63], [3.971, -0.649, 17.789], [9.271, 4.86, 21.48], [6.549, 1.357, 21.293], [6.511, -0.392, 23.25], [6.725, 8.448, 19.122], [6.509, 6.613, 23.249], [2.556, -0.573, 19.407], [5.245, 8.161, 17.79], [10.274, 4.939, 17.632], [1.256, 3.109, 23.241], [10.387, 6.609, 21.768], [10.733, 1.271, 17.802], [10.57, 6.535, 19.625], [7.942, -0.39, 19.551], [7.617, 6.383, 14.32], [4.923, 9.33, 14.241], [7.805, 8.355, 22.875], [7.902, 6.516, 18.708], [4.023, 1.359, 21.489], [6.552, 8.354, 21.292], [10.386, 3.109, 21.767], [1.257, -0.392, 23.242], [7.13, 0.17, 15.198], [9.273, 8.358, 21.481], [5.421, 3.08, 19.642], [2.662, 4.998, 17.567], [5.135, 6.611, 21.779], [2.669, 3.217, 19.348], [8.953, 6.607, 23.298], [3.698, 3.109, 23.301], [5.448, 6.627, 19.723], [6.51, 3.111, 23.25], [3.226, 1.312, 17.854], [8.95, 3.109, 23.294], [2.548, 8.358, 22.875], [10.652, 3.139, 19.583], [1.256, 6.608, 23.242], [5.419, -0.274, 19.372], [7.8, 8.859, 17.432], [6.692, 4.883, 19.228], [3.984, 3.815, 15.748], [1.663, 1.348, 19.209], [1.299, 4.853, 21.285], [1.55, 0.3, 14.714], [2.549, 4.856, 22.874], [7.805, 4.859, 22.875], [2.599, 6.622, 19.618], [6.646, 8.108, 14.715], [10.352, 8.092, 11.296], [10.386, -0.39, 21.769], [4.021, 8.361, 21.489], [3.697, -0.391, 23.304], [4.022, 4.86, 21.488], [1.296, 1.357, 21.287], [8.952, -0.393, 23.296], [5.137, -0.39, 21.78], [10.69, -0.487, 19.68], [3.983, 6.602, 18.204], [9.467, -0.403, 18.036], [6.823, 1.383, 19.146], [5.138, 3.111, 21.778], [5.816, 1.954, 17.399], [4.144, 3.147, 17.91], [2.702, 8.18, 17.68], [1.298, 8.354, 21.287], [9.269, 1.358, 21.481], [2.55, 1.358, 22.873], [3.695, 6.609, 23.302], [1.307, 4.877, 19.2], [10.742, 6.498, 13.986], [2.201, 4.383, 15.826], [7.956, 3.351, 18.944], [7.6, 3.93, 10.522], [1.362, 5.769, 15.133], [8.883, 6.901, 15.877], [9.35, 3.356, 12.944], [4.508, -0.369, 15.99], [8.21, 1.22, 17.643], [8.266, 7.405, 12.704], [10.516, 8.211, 17.888], [9.598, -0.596, 15.988], [8.06, 9.162, 15.636], [9.206, 5.125, 13.779], [0.994, 6.118, 12.454], [0.473, 8.308, 14.183], [9.503, 6.655, 17.714], [1.493, 8.339, 19.225], [5.3, 4.959, 17.82], [5.196, 10.287, 11.458], [8.419, 3.1, 15.978], [2.422, 2.558, 13.537], [7.05, 1.855, 15.9]]}, "run_times": ["melt and quench of 2 cells with the learned potential PET-MAD, 64 runs (167 atoms): 2,525 to 5,817 s each on 4 vCPUs (AMD EPYC, Intel Xeon).", "r²SCAN relaxation, 128 runs (167 atoms): 104 to 1,191 s each on 16 vCPUs (AMD EPYC, Intel Xeon).", "HSE06 single point, 4 runs (167 atoms): 773 to 1,158 s each on 16 vCPUs (Intel Xeon)."]}